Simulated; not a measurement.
{"material": "amorphous Si₅₈Mg₄₂ oxynitride with 26% N", "family": "silicate glasses and oxynitrides", "design": {"base": "Si", "second": "Mg", "second_percent": 42, "third": null, "third_percent": 0, "fourth": null, "fourth_percent": 0, "nitrogen": 26}, "nominal_atomic_percent": {"Mg": 17.51, "N": 15.16, "O": 43.14, "Si": 24.18}, "method": "One cell of this glass, which learned potentials quenched from the melt and DFT then relaxed. One cell's values scatter about the glass's. Springs kept the hot anions from pairing. So fast a quench leaves more disorder than a real glass has, and the composition may really crystallise or unmix. VASP then calculated the cells in r²SCAN+rVV10 at one k-point, without spin. A learned potential proposes how the ions follow a strain or a field, and directions in which it slides are pinned. That can leave one cell's modulus a fifth too high. The moduli are Voigt's averages, an upper bound. Neighbours are counted within 1.32 times the cation's usual distance to its three nearest anions, and their means are over the cations. The mean bond length averages each kind of bond's median. The formation energy is from the elements' crystals and molecules, with no correction. The electrons' responses are plain r²SCAN's. The spectrum is of independent electrons on a finer mesh, with the empty bands raised by HSE06's shift. Tauc's line is fitted where α is 30,000 to 200,000 per cm, and no gap is given where it ends well below the cells' lowest transitions. The index is at 633 nm, from ε∞ in a finite field, with that spectrum's dispersion.", "check_against_measurements": {"summary": "Against measurements on dense films and bulk glasses of oxides and oxynitrides, this method's mean error, and its root-mean-square error in a change, were: density 1% low and 5% (45 cases); Young's modulus 18% low and 21% (29 cases); index 1% high and 3% (34 cases); dielectric constant κ 3% low and 37% (76 cases); Tauc gap 13% low and 23% (31 cases, and 1 with no value). Over amorphous materials of all sorts, they were 1% high and 2% for 50 bond lengths, and 1% high and 13% for 53 coordination numbers. No formation energy or thermal conductivity was compared.", "properties": {"density": {"bar": "met", "least_change_taken_as_resolved": "12%"}, "Young's modulus": {"bar": "missed, with an error in a change of 21% (23% among films), against a bar of 11% and 64% for predicting no change", "least_change_taken_as_resolved": "26%"}, "refractive index": {"bar": "missed, with an error in a change of 4.1% among films, against a bar of 3.5% and 19% for predicting no change", "least_change_taken_as_resolved": "7%"}, "dielectric constant κ": {"bar": "missed, with an error in a change of 37% (45% among films), against a bar of 15% and 90% for predicting no change", "least_change_taken_as_resolved": "45%"}, "Tauc gap": {"bar": "missed, with an error in a change of 23%, against a bar of 9% and 39% for predicting no change", "least_change_taken_as_resolved": "26%"}, "mean bond length": {"bar": "missed, with an error in a change of 2.7% among films, against a bar of 2% and 22% for predicting no change", "least_change_taken_as_resolved": "4%"}, "mean coordination number": {"bar": "missed, with an error in a change of 13% (15% among films), against a bar of 10% and 69% for predicting no change", "least_change_taken_as_resolved": "17%"}}}, "atoms_in_the_cell": {"Mg": 18, "N": 16, "O": 44, "Si": 25}, "density_g_per_cm3": 2.783, "youngs_modulus_gpa": 134.063, "mean_coordination": 4.349, "mean_bond_length_angstrom": 1.857, "formation_energy_ev_per_atom": -2.458, "static_dielectric_constant": 7.777, "refractive_index": 1.693, "tauc_gap_ev": 5.14, "bulk_modulus_gpa": 99.689, "shear_modulus_gpa": 52.538, "electronic_dielectric_constant": 2.813, "hse06_gap_between_levels_at_gamma_ev": 4.505, "failures": [], "structure_from_the_learned_potential": {"cubic_cell_side_angstrom": 10.742, "positions_angstrom": {"Mg": [[7.269, 2.727, 3.019], [1.846, 10.45, 9.304], [6.251, 6.914, 0.43], [0.891, 5.033, 10.132], [7.896, 8.828, 0.776], [2.653, 9.5, 1.748], [4.68, 10.133, 9.71], [6.645, 2.637, 6.35], [1.421, 6.834, 2.912], [9.767, 10.592, 10.158], [10.079, 3.484, 2.186], [6.225, 10.491, 6.853], [4.413, 1.906, 1.168], [6.285, 6.133, 5.762], [5.236, 5.846, 8.537], [0.899, 2.923, 7.336], [10.538, 9.543, 2.788], [8.856, 9.332, 5.394]], "N": [[3.11, 6.274, 4.075], [7.729, 0.345, 10.349], [10.24, 5.854, 2.541], [8.068, 6.972, 1.685], [6.328, 5.018, 10.357], [0.088, 9.015, 9.278], [2.405, 2.203, 9.393], [8.951, 0.474, 4.419], [6.248, 1.597, 4.533], [3.29, 7.501, 1.732], [6.921, 0.12, 2.383], [6.797, 9.601, 5.066], [8.953, 3.312, 4.136], [5.172, 1.559, 9.767], [4.344, 5.734, 6.545], [4.255, 8.458, 5.806]], "O": [[2.009, 9.988, 5.818], [10.205, 6.802, 7.893], [8.162, 6.022, 4.44], [1.865, 6.868, 10.188], [5.095, 5.622, 1.902], [2.374, 1.955, 1.526], [7.184, 4.393, 5.973], [0.617, 0.818, 10.526], [3.31, 1.683, 3.881], [8.658, 2.087, 1.718], [4.307, 0.019, 1.223], [4.407, 3.839, 8.245], [10.249, 6.569, 10.566], [9.745, 4.871, 6.258], [5.582, 7.26, 3.85], [9.288, 10.18, 1.335], [4.529, 7.006, 9.963], [1.53, 10.622, 2.845], [8.874, 4.569, 0.483], [3.33, 10.062, 8.08], [6.026, 9.407, 8.425], [4.404, 0.386, 5.996], [8.491, 8.879, 7.64], [8.412, 5.086, 8.629], [6.945, 1.301, 7.717], [0.493, 2.159, 3.512], [5.924, 8.782, 1.01], [10.556, 8.891, 6.409], [4.659, 3.003, 5.844], [0.652, 3.499, 0.551], [0.702, 8.483, 1.241], [4.717, 9.627, 3.357], [1.95, 7.35, 6.303], [0.949, 8.351, 4.028], [10.517, 1.956, 6.138], [2.958, 9.181, 10.461], [6.624, 6.975, 7.517], [9.169, 8.336, 3.752], [7.728, 2.826, 9.594], [4.015, 3.746, 0.115], [7.597, 7.8, 9.878], [0.19, 4.343, 8.499], [5.825, 3.142, 1.788], [2.275, 3.817, 6.485]], "Si": [[5.373, 4.386, 0.851], [1.202, 8.594, 5.557], [7.12, 8.215, 8.415], [10.048, 8.378, 7.902], [6.858, 1.466, 9.37], [8.901, 6.859, 3.207], [7.814, 4.371, 9.956], [1.468, 2.173, 0.082], [5.4, 8.756, 4.569], [7.273, 0.255, 4.112], [4.219, 6.652, 2.887], [3.775, 4.145, 6.692], [5.505, 9.992, 1.96], [8.141, 0.652, 1.248], [4.004, 2.761, 9.438], [3.398, 6.844, 5.654], [9.886, 1.917, 4.677], [8.588, 4.575, 5.166], [9.332, 6.027, 1.086], [1.889, 1.411, 3.035], [3.287, 7.589, 0.028], [4.58, 1.641, 4.913], [0.534, 7.878, 10.51], [3.465, 9.85, 6.506], [9.797, 5.25, 7.822]]}}, "structure_relaxed_by_dft": {"cubic_cell_side_angstrom": 10.725, "positions_angstrom": {"Mg": [[7.265, 2.742, 3.021], [1.824, 10.395, 9.301], [6.253, 6.903, 0.43], [0.939, 5.009, 10.112], [7.882, 8.818, 0.769], [2.638, 9.467, 1.755], [4.66, 10.117, 9.687], [6.645, 2.635, 6.344], [1.408, 6.791, 2.912], [9.746, 10.592, 10.148], [10.063, 3.488, 2.195], [6.216, 10.478, 6.84], [4.401, 1.905, 1.168], [6.284, 6.133, 5.736], [5.248, 5.826, 8.513], [0.943, 2.886, 7.387], [10.526, 9.516, 2.772], [8.832, 9.315, 5.392]], "N": [[3.102, 6.256, 4.071], [7.704, 0.332, 10.343], [10.217, 5.842, 2.543], [8.053, 6.964, 1.674], [6.323, 5.0, 10.329], [0.084, 9.002, 9.264], [2.378, 2.268, 9.37], [8.936, 0.482, 4.429], [6.243, 1.597, 4.527], [3.285, 7.466, 1.719], [6.906, 0.111, 2.381], [6.781, 9.582, 5.055], [8.947, 3.314, 4.143], [5.152, 1.563, 9.75], [4.341, 5.729, 6.527], [4.233, 8.451, 5.798]], "O": [[1.996, 9.984, 5.797], [10.194, 6.8, 7.886], [8.128, 6.018, 4.425], [1.87, 6.854, 10.15], [5.104, 5.612, 1.896], [2.368, 1.954, 1.52], [7.164, 4.39, 5.967], [0.627, 0.811, 10.504], [3.307, 1.688, 3.872], [8.651, 2.082, 1.734], [4.285, 0.018, 1.211], [4.405, 3.849, 8.232], [10.248, 6.537, 10.55], [9.728, 4.901, 6.242], [5.561, 7.244, 3.852], [9.278, 10.157, 1.335], [4.54, 6.994, 9.93], [1.521, 10.606, 2.835], [8.854, 4.551, 0.492], [3.306, 10.073, 8.069], [6.005, 9.396, 8.407], [4.398, 0.388, 5.984], [8.472, 8.876, 7.617], [8.412, 5.066, 8.615], [6.932, 1.298, 7.705], [0.499, 2.162, 3.525], [5.906, 8.764, 0.999], [10.536, 8.88, 6.391], [4.655, 3.003, 5.834], [0.638, 3.499, 0.569], [0.707, 8.464, 1.233], [4.698, 9.609, 3.349], [1.939, 7.342, 6.3], [0.956, 8.329, 4.006], [10.502, 1.971, 6.16], [2.956, 9.16, 10.444], [6.618, 6.964, 7.495], [9.155, 8.331, 3.752], [7.732, 2.804, 9.584], [4.005, 3.748, 0.125], [7.592, 7.788, 9.856], [0.21, 4.34, 8.488], [5.825, 3.129, 1.783], [2.268, 3.807, 6.477]], "Si": [[5.374, 4.376, 0.844], [1.198, 8.581, 5.539], [7.105, 8.206, 8.395], [10.032, 8.373, 7.885], [6.84, 1.456, 9.36], [8.882, 6.856, 3.197], [7.812, 4.349, 9.94], [1.456, 2.179, 0.081], [5.381, 8.746, 4.566], [7.265, 0.254, 4.108], [4.211, 6.627, 2.882], [3.771, 4.144, 6.675], [5.49, 9.977, 1.95], [8.128, 0.65, 1.253], [3.993, 2.771, 9.421], [3.386, 6.83, 5.647], [9.872, 1.921, 4.692], [8.571, 4.581, 5.161], [9.317, 6.012, 1.086], [1.885, 1.413, 3.032], [3.294, 7.565, 0.017], [4.578, 1.645, 4.903], [0.533, 7.856, 10.487], [3.447, 9.844, 6.495], [9.798, 5.243, 7.812]]}}, "run_times": ["melt and quench on the learned potential PET-MAD-S 1.6, 6 runs (96 to 103 atoms): 4,322 to 7,892 s each on 4 vCPUs (AMD EPYC).", "r²SCAN+rVV10 relaxation in VASP, 6 runs (96 to 103 atoms): 173 to 426 s each on 16 vCPUs (AMD EPYC, Intel Xeon).", "r²SCAN response to a field in VASP, 4 runs (96 to 103 atoms): 540 to 1,153 s each on 16 vCPUs (AMD EPYC, Intel Xeon).", "r²SCAN+rVV10 force constants in VASP, 4 runs (96 to 103 atoms): 315 to 611 s each on 16 vCPUs (AMD EPYC, Intel Xeon).", "r²SCAN+rVV10 elastic constants in VASP, 6 runs (96 to 103 atoms): 496 to 952 s each on 16 vCPUs (AMD EPYC, Intel Xeon).", "HSE06 levels in VASP, 4 runs (96 to 103 atoms): 79 to 124 s each on 16 vCPUs (AMD EPYC, Intel Xeon).", "r²SCAN optical spectrum in VASP, 4 runs (96 to 103 atoms): 239 to 553 s each on 16 vCPUs (AMD EPYC, Intel Xeon)."]}